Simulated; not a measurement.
{"formula": "CdBeS2", "space_group": "I-42d", "property": "point defect", "of": {"defect": "In on Cd's site"}, "method": {"name": "r²SCAN supercell at one k-point, searched from several starting structures in PBEsol, corrected for its size, and set against HSE06's band edges", "program": "VASP 6.6.1, with our DFT code for the band edges and the permittivity, and pydefect 0.10.1 for the correction"}, "notes": ["Charges from +1 to −1 were calculated, in a supercell of 48 atoms whose images lie 10.0 Å apart. There, at one mean-value k-point, away from Γ, VASP relaxed eleven defect structures with PBEsol, and then, with r²SCAN, the best at each charge that the defect held. A relaxation stops, often at its first step in the second functional, once it is predicted to gain under 4 meV more in the first or 8 meV in the second, and that gain is counted. One that runs out of steps may have up to 50 meV left. The size correction (after Kumagai and Oba) uses a static permittivity of 8.9 to 9.0 by axis.", "The remaining notes are on the crystal's structure and ground state.", "The gap in r²SCAN is typically 20 to 30% too narrow, by our tests."], "caution": "Some of these results are doubtful; see the notes after them.", "values": {"host_band_gap_eV": 3.52, "stable_charges": null, "transition_levels": [{"charges": "+1/0", "above_valence_band_eV": null, "below_conduction_band_eV": null}, {"charges": "0/-1", "above_valence_band_eV": null, "below_conduction_band_eV": null}], "formation_energy_with_fermi_level_at_valence_band_top_eV": {"+1": -1.7, "0": null, "-1": 4.33}, "formation_energy_with_fermi_level_in_mid_gap_eV": null, "growth_for_these_energies": {"favours_the_defect": "most", "chemical_potentials_from_elements_at_0_K_eV": {"In": 0.0, "Cd": -0.21}, "in_equilibrium_with": ["the phases into which the crystal would decompose, in its place", "solid CdS from the Materials Project", "solid InS from the Materials Project"]}, "unpaired_electrons": {"+1": 0, "0": 1, "-1": 0}}, "structure": {"cell": {"a": 5.47, "c": 10.183}, "sites": [["Cd", "4a", 0, 0, 0], ["Be", "4b", 0, 0, 0.5], ["S", "8d", 0.3137, 0.25, 0.125]], "relaxed_in": "r²SCAN", "starting_structure": "a calculated one from the Alexandria database"}, "ground_state": {"method": "r²SCAN", "program": "our DFT code", "energy_above_hull_meV_per_atom": 36, "magnetic_order": "none"}, "notes_on_the_results": {"notes": ["Aligned by the mean electrostatic potential, HSE06's valence-band top lies 0.42 eV below r²SCAN's, and its conduction-band bottom 0.13 eV above r²SCAN's, whose gap is 2.98 eV with the supercell's settings. Unless it is said below, a deep level stays put while those edges move, so its depth changes by that edge's shift.", "The charges' crossing (+1/−1) lies 3.01 eV above the valence-band top.", "At a charge of +1, it has 4 S at 2.49 Å, where Cd had 4 S at 2.54 Å. At a charge of −1, it has 4 S at 2.80 to 2.85 Å and 1 Cd at 3.25 Å, where Cd had 4 S at 2.54 Å, and lies 0.4 Å off the site. At a charge of 0 the defect has the localised electron. 40% of its orbital is on one In, with 49% in all on four S nearby. The In's 4 bonds to S, of 2.49 Å, lengthen by 0.15 Å.", "These energies put the crystal 36 meV per atom above its competing phases of other formulas, so it is taken as level with them, which narrows the chemical potentials' range or fixes them.", "The following capture's numbers are only for information, and aren't settled, since the energy of one of its two charges isn't. At a charge of 0 the defect can capture a hole from the valence-band top, which frees 2.54 eV. The atoms then move, by 2.7 amu^½ Å in mass-weighted distance, and give 0.69 eV to phonons, so the emission peaks at 1.85 eV. Of that relaxation, 0.14 eV is the correction for the cell's size, mostly for the ions' polarisation beyond it. The motion and its forces are only those within the cell. By the forces that set off that motion, the phonons' mean energy is 38 meV, and so the Huang–Rhys factor is 18. That makes the band 0.38 eV wide at half its height in the cold, and 0.48 eV at 300 K. The two states' parabolas cross 1.2 eV up, which is the classical barrier to capture without light. Any error in HSE06's gap passes into these energies.", "At a charge of 0 the electron is loosely trapped. In our tests such ones came out up to 1.1 eV deeper than in HSE06, so that charge's energy and levels aren't settled. That charge may be the lowest in mid-gap, so the energy there isn't settled.", "These numbers aren't settled, and are only for information. The charges that came out stable are +1, 0 and −1. With the Fermi level at the valence-band top, the formation energy came out at 0.84 eV at a charge of 0. A localised carrier's energy is from an orbital of the distorted cell without it, and moves with its band edge from r²SCAN to HSE06. Counted from the valence-band top, the runs put the level (+1/0) at 2.54 eV and the level (0/−1) at 3.49 eV. In mid-gap the formation energy came out at 0.06 eV.", "With the Fermi level less than 1.70 eV above the valence-band top its energy is below zero, so it would form until it had pushed the Fermi level back.", "Only the nearest neighbours are listed, so longer bonds may be left out. HSE06 often makes so wide a gap too narrow, by a few tenths of an eV or, in the widest, by over 2 eV, so levels may lie further from one edge or both than is given, and one just inside the true gap may be missed. The edges' error also passes into the formation energies of charged states, and of those with a shallow or localised carrier."], "on_the_method": {"known_error": "Twenty donors' levels were 0.15 eV from measured ones on average, but the seven deeper than 0.1 eV were 0.4 off and the worst 1.4; formation energies were 0.5 eV off for Schottky and Frenkel pairs, nearly all in halides, and a like calculation of neutral oxygen vacancies was 0.8 eV off."}}, "run_times": {"this_property": ["Our DFT code, r²SCAN single point (8 atoms, 75 k-points): 7 s on 4 vCPUs (Intel Xeon).", "Our DFT code, HSE06 single point (8 atoms, 75 k-points): 28 s on 16 vCPUs (Intel Xeon).", "Our DFT code, r²SCAN single point with band energies (8 atoms, 147 k-points, bands at 4 k-points): 8 s on 4 vCPUs (Intel Xeon).", "Our DFT code, r²SCAN DFPT Γ-point phonons, permittivity and Born charges with their ground state (8 atoms, 5×5×5 k-mesh, further k-points of its own for the field's response): 19 s on 16 vCPUs (AMD EPYC).", "pydefect, finite-size charge corrections, 15 runs: 2 to 4 s each on 4 vCPUs (Intel Xeon), summing to 44 s.", "Its runs, timed or not, include those on the perfect crystal, and any on an element, but not those behind its hull of competing phases."]}}